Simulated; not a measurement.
{"step": "Mo(NH2)F4* → MoF4* + NH2*", "face": "β-Mo₂N(001)", "about": "Part of a network of reactions for the thermal atomic layer deposition of Mo2N on itself. The slab was cut from the crystal at rev-vdW-DF2's lattice (a = 4.244, c = 7.987 Å), and is 10.3 Å thick, with its lowest 67% of atoms held and Mo and N outermost. In rev-vdW-DF2 it had the lowest surface energy of 12 endings with the film's own formula, of 8 low-index faces that aren't polar, each in its smallest cell. In rev-vdW-DF2's tests of this slab with Cl, CO and an adatom, a finer k-mesh than the energies' moved an energy of adsorption by up to 0.03 eV (1.3%), a wider cell (where the site was the same) by 0.01 eV (0.4%), and more held layers by 0.01 eV (0.6%), where the percentages are of those energies' mean size. In rev-vdW-DF2 3.5% of the bulk crystal's phonon modes are imaginary, down to 125i cm⁻¹, so it may distort, though this slab didn't. By that functional's static energies this ending would take up more N wherever the film is stable, so a lone fragment here binds to a face that would probably be partly covered. Vibrations are taken on a rigid slab, so by the reduced mass the stretch of a bond to one of its N, other than H's, can be a quarter or more too low. The film is taken to be this form of the crystal, though it may grow in another, or be amorphous.", "method": "Plane-wave PAW DFT in our DFT code. rev-vdW-DF2 made the structures and vibrations, from starts that learned potentials proposed, and r²SCAN+rVV10, optB88-vdW and RPBE are single points on those structures. optB88-vdW is close kin to rev-vdW-DF2, so their agreement shows little, and RPBE has no dispersion, so it binds large fragments too weakly. A star marks what is adsorbed. Each fragment is alone in its cell on a clean face, where a film that grows is crowded and rough. Energies are electronic, with no zero-point energy unless they say so. The slab is Mo72N36, with its lowest 72 atoms held, in a cell of 1.08 nm² by 27.5 Å, with a dipole correction. Its k-mesh is 2×2 shifted for structures and 3×3 shifted for energies, which are extrapolated from a Gaussian smearing of 0.2 eV. Each energy had a search for lower electronic states. rev-vdW-DF2's also tested for a magnet, and the other methods have spin only where it found one. Wavenumbers are with the slab held still, so by the reduced mass the stretch of a bond to one of its atoms is too low, by up to about half where that atom is much the lighter. Reactants and products are each at their lowest found, and apart, from runs that aren't among those timed here. Atoms count as bonded within 1.22 times the sum of their covalent radii plus 0.1 Å, and hollows of different stacking aren't told apart.", "search": "The learned potential PET-MAD began 18 scans and 40 guesses with the bonds half made, and refined the lowest, which it also tried at 24 other places. Another learned potential climbed from 32 copies of the lowest tops. DFT tried 2 of the lowest paths, and a lower one may exist. Moves between sites and conformers are taken to be faster than the step. One calculator jumped between all these structures, which is the likely cause of any warning on its trajectory's energy.", "known_errors": ["Against 15 barriers of small molecules on Ru, Rh, Ir and NiAl, derived from measurements (three are those of functionals that match molecular beams, one of them RPBE), the mean absolute error was 0.41 eV (46% of the mean size) in rev-vdW-DF2, 0.50 (55%) in r²SCAN+rVV10, 0.35 (39%) in optB88-vdW and 0.16 (18%) in RPBE. On average rev-vdW-DF2 put the 7 from the gas 0.56 eV (77%) too low, the 5 splittings on the surface 0.29 eV (31%) too low and the 3 recombinations 0.28 eV (22%) too high. In rev-vdW-DF2, 29 differences between them of over 0.2 eV (0.87 on average) were 58% off, and 86% had the right sign. So rev-vdW-DF2 missed our pass mark (0.2 eV and 25%, with differences under 50% off and 85% right in sign). RPBE met it. Trends between faces are barely tested. No measured case had a halogen, a precursor or a large ligand, or was on Mo or a silicide.", "In all 26 whole reactions that were checked against tabulated enthalpies (of metal halides, carbonyls and RuO₄), all four methods put the way from the gaseous precursor to the film too far uphill, by a mean 1.6 to 1.9 eV a molecule (47% to 57% of the mean size). Their spread doesn't show this error, and how it's shared among the steps is unknown.", "A random 162 steps were searched again on PET-MAD alone, about three times as hard and from another seed. In rev-vdW-DF2 its top was over 0.1 eV lower (about 14% of a typical barrier) in 24, and that much higher in 11. Only 10 of the lower ones were converged saddles that lead to the products, and those were at most 0.5 eV lower.", "As a test of the program alone, VASP made r²SCAN+rVV10 single points on the same structures for 1099 steps of smaller fragments without spin. Its barriers differed from our DFT code's by a mean 0.004 eV (0.6% of their mean size), and by at most 0.03."], "outcome": "The top is a saddle that was converged on DFT's forces, with a negative curvature along its mode. DFT relaxations from its two sides gave the structures before and after it. Those could stop at 0.05 eV/Å, so either may be a shelf and no true minimum.", "top_above_the_reactants_eV": {"rev-vdW-DF2": 1.0, "r²SCAN+rVV10": 1.06, "optB88-vdW": 0.97, "RPBE": 1.06, "range": "0.09 eV, 9% of their mean size (0.09 eV without RPBE)"}, "reaction_energy_eV": {"rev-vdW-DF2": 0.13, "r²SCAN+rVV10": 0.14, "optB88-vdW": 0.11, "RPBE": 0.3, "range": "0.19 eV, 112% of their mean size (0.03 eV without RPBE)", "signs": "agree"}, "rates": {"about": "By transition-state theory, at kT/h over the highest in free energy of the top and the two sides, with no tunnelling, diffusion or count of equivalent paths. Where two fragments meet, a constant is per site, and is to be multiplied by both coverages. The adsorbate's atoms vibrate harmonically on a rigid slab, with imaginary modes and those under 50 cm⁻¹ raised to that, which understates the entropy of what is loosely bound.", "°C": [200, 300, 400], "forward": {"rev-vdW-DF2_zero_point_change_to_the_top_eV": -0.04, "rev-vdW-DF2_prefactor_over_the_top_at_300_°C_per_s": "1.1e+13", "log10_rate_constant_per_s": {"rev-vdW-DF2": [2.7, 4.6, 5.9], "r²SCAN+rVV10": [2.1, 4.1, 5.4], "optB88-vdW": [3.1, 4.8, 6.1], "RPBE": [2.1, 4.1, 5.4], "range": [1.0, 0.7, 0.7], "range_without_RPBE": [1.0, 0.7, 0.7]}}, "backward": {"rev-vdW-DF2_zero_point_change_to_the_top_eV": -0.01, "rev-vdW-DF2_prefactor_over_the_top_at_300_°C_per_s": "9.5e+12", "log10_rate_constant_per_s": {"rev-vdW-DF2": [3.8, 5.4, 6.6], "r²SCAN+rVV10": [3.3, 5.0, 6.2], "optB88-vdW": [3.9, 5.5, 6.7], "RPBE": [5.1, 6.5, 7.5], "range": [1.8, 1.5, 1.3], "range_without_RPBE": [0.6, 0.5, 0.5]}}}, "in_rev-vdW-DF2": {"apart": {"Mo(NH2)F4*": "Mo to 4 Mo; F to 1 Mo (×3); N to 1 Mo", "MoF4*": "Mo to 4 Mo; F to 1 Mo (×4)", "NH2*": "N to 2 Mo"}, "along_the_path": {"before": {"eV_against_the_top_on_the_structures_mesh": -1.01, "parting_Mo1–N6_Å": 2.08, "bonded": "Mo to 4 Mo; F to 1 Mo (×3); N to 1 Mo"}, "top": {"eV_against_the_top_on_the_structures_mesh": 0.0, "parting_Mo1–N6_Å": 2.62, "bonded": "Mo to 4 Mo; F to 1 Mo (×3); N to 2 Mo"}, "after": {"eV_against_the_top_on_the_structures_mesh": -0.5, "parting_Mo1–N6_Å": 3.36, "bonded": "Mo to 4 Mo; F to 1 Mo (×3); N to 2 Mo"}}, "at_the_top": {"bonds_to_the_slab_Å": {"Mo1–Mo(s)": [2.62, 2.79, 2.87, 3.06], "F2–Mo(s)": [2.09], "F3–Mo(s)": [2.13], "F5–Mo(s)": [2.1], "N6–Mo(s)": [2.14, 2.58]}, "own_bonds_Å": {"Mo1–F2": 2.06, "Mo1–F3": 2.04, "Mo1–F4": 1.92, "Mo1–F5": 2.05, "Mo1–N6": 2.62, "N6–H7": 1.02, "N6–H8": 1.03}, "bader_charge_e": -1.45, "bader_charges_e": {"Mo1": 1.6, "F2": -0.67, "F3": -0.66, "F4": -0.63, "F5": -0.68, "N6": -1.17, "H7": 0.37, "H8": 0.38}, "work_function_eV": {"clean": 4.15, "with_it": 4.96}, "d_band_centre_of_the_bonded_atoms_when_clean_eV": -0.31, "moment_of_the_cell_μB": 0.68, "largest_move_of_a_slab_atom_Å": 0.34, "wavenumbers_cm-1": "217i 84 89 148 156 163 190 211 218 240 326 351 360 422 450 458 472 573 586 703 777 1498 3353 3446", "structure_Å": "Mo1 0.00 0.00 1.67; F2 1.53 -1.36 1.86; F3 1.53 1.34 1.85; F4 -0.36 -0.36 3.52; F5 -1.33 1.55 1.85; N6 -2.25 -1.33 1.59; H7 -2.12 -2.08 2.28; H8 -2.63 -0.51 2.07; Mo(s) 1.77 1.60 -0.25; Mo(s) -1.21 -1.28 -0.27; Mo(s) 1.70 -1.33 -0.22; Mo(s) -1.12 1.70 -0.24; Mo(s) -4.10 -1.40 -0.22"}}, "doubts": ["Some of these results are doubtful; see the notes after them."], "notes_on_the_results": {"doubts": ["Mo(NH2)F4* has a moment in r²SCAN+rVV10 that differs from rev-vdW-DF2's by over 2 μB, so that energy may include the slab's own magnetism.", "MoF4* has a moment in r²SCAN+rVV10 that differs from rev-vdW-DF2's by over 2 μB, so that energy may include the slab's own magnetism.", "The top has a moment in r²SCAN+rVV10 that differs from rev-vdW-DF2's by over 2 μB, so that energy may include the slab's own magnetism.", "The top had the program's warning on its electronic state: unconfirmed state."]}, "run_times": ["a search for a fragment's poses with the learned potential PET-MAD (116 atoms): 956 s on 16 vCPUs (Intel Xeon).", "a search for a step's saddles with the learned potential PET-MAD (116 atoms): 1,157 s on 16 vCPUs (Intel Xeon).", "rev-vdW-DF2 search for a saddle and its ends in our DFT code, with the learned potential PET-MAD choosing the steps (116 atoms): 3,125 s on 16 vCPUs (Intel Xeon).", "rev-vdW-DF2 relaxation of a slab in our DFT code (108 atoms): 56 s on 16 vCPUs (AMD EPYC).", "rev-vdW-DF2 single point on a slab in our DFT code, with a search for lower electronic states, 2 runs (108 atoms): 31 to 1,487 s each on 16 vCPUs (AMD EPYC, Intel Xeon).", "r²SCAN+rVV10 single point on a slab in our DFT code, with a search for lower electronic states (108 atoms): 227 s on 16 vCPUs (AMD EPYC).", "optB88-vdW single point on a slab in our DFT code, with a search for lower electronic states (108 atoms): 95 s on 16 vCPUs (Intel Xeon).", "RPBE single point on a slab in our DFT code, with a search for lower electronic states (108 atoms): 122 s on 16 vCPUs (Intel Xeon).", "searches for saddles and their ends with a learned potential, and not DFT (116 atoms): 18 s on one shared H100.", "rev-vdW-DF2 single point on a slab in our DFT code, with a search for lower electronic states (116 atoms): 252 s on 32 vCPUs (AMD EPYC).", "r²SCAN+rVV10 single point on a slab in our DFT code, with a search for lower electronic states (116 atoms): 3,365 s on 32 vCPUs (Intel Xeon).", "optB88-vdW single point on a slab in our DFT code, with a search for lower electronic states (116 atoms): 172 s on 32 vCPUs (AMD EPYC).", "RPBE single point on a slab in our DFT code, with a search for lower electronic states (116 atoms): 184 s on 32 vCPUs (AMD EPYC).", "rev-vdW-DF2 force constants of an adsorbate by finite differences in our DFT code, 2 runs (116 atoms): 827 to 1,597 s each on 16 vCPUs (AMD EPYC, Intel Xeon)."]}